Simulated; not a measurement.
{"formula": "Li2SnGeBr6", "space_group": "R3", "property": "electric field gradients and quadrupole couplings", "method": {"name": "r²SCAN+rVV10", "program": "dft", "known_error": "In our tests on 74 crystals, 83 quadrupole couplings of various elements lay typically 10% from the measured ones, and within 25% four times in five, though small ones can be far off."}, "notes": ["The gradients are for atoms at rest. Vzz is the tensor's principal value of largest size. A coupling is the size of eQVzz/h, for the isotope's tabulated quadrupole moment Q (Stone, IAEA, INDC(NDS)-0833, 2021). A site's number counts its element's sites in the structure's order.", "Spin–orbit coupling is left out, which can move the gradients at and beside Sn. In our tests it moved some heavy elements' by next to nothing, and Bi's in Bi₂Se₃ by over half.", "The remaining notes are on the crystal's structure and ground state.", "The gap of a halide in r²SCAN+rVV10 is typically 25 to 35% too narrow, by our tests."], "structure": {"cell": {"a": 7.148, "c": 19.226}, "sites": [["Li", "3a", 0, 0, 0], ["Li", "3a", 0, 0, 0.4879], ["Sn", "3a", 0, 0, 0.1811], ["Ge", "3a", 0, 0, 0.669], ["Br", "9b", 0.0108, 0.3885, 0.7563], ["Br", "9b", 0.0116, 0.599, 0.2569]], "relaxed_in": "r²SCAN+rVV10", "starting_structure": "a calculated one from the Alexandria database"}, "values": {"sites": {"Li1": {"Vzz_1e21_V_per_m2": 0.021, "asymmetry": 0.0, "isotope": "7Li", "quadrupole_coupling_size_MHz": 0.021, "highest_NQR_line_MHz": 0.01}, "Li2": {"Vzz_1e21_V_per_m2": 0.034, "asymmetry": 0.0, "isotope": "7Li", "quadrupole_coupling_size_MHz": 0.033, "highest_NQR_line_MHz": 0.017}, "Sn": {"Vzz_1e21_V_per_m2": -7.99, "asymmetry": 0.0}, "Ge": {"Vzz_1e21_V_per_m2": -4.4, "asymmetry": 0.0, "isotope": "73Ge", "quadrupole_coupling_size_MHz": 20.9, "highest_NQR_line_MHz": 3.48}, "Br1": {"Vzz_1e21_V_per_m2": 19.0, "asymmetry": 0.49, "Vzz_axis": "towards a neighbouring Sn", "isotope": "79Br", "quadrupole_coupling_size_MHz": 142, "highest_NQR_line_MHz": 73.7}, "Br2": {"Vzz_1e21_V_per_m2": 23.5, "asymmetry": 0.37, "Vzz_axis": "towards a neighbouring Ge", "isotope": "79Br", "quadrupole_coupling_size_MHz": 176, "highest_NQR_line_MHz": 89.8}}}, "ground_state": {"method": "r²SCAN+rVV10", "program": "dft", "energy_above_hull_meV_per_atom": 24, "magnetic_order": "none"}, "notes_on_the_results": {"notes": ["By Löwdin's projections, Br1's p orbital along the axis of Vzz holds 1.68 electrons, and the two across it 1.91 each on average; Br2's p orbital along the axis of Vzz holds 1.62 electrons, and the two across it 1.90 each on average. These counts move charge from anions to cations, so they compare only between sites with like neighbours, and to about 0.03 electron. In our tests such counts followed large changes of a gradient, but not always those of about 10%."]}, "run_times": {"this_property": ["r²SCAN+rVV10 single point with electric field gradients (10 atoms, 162 k-points): 39 s on 4 vCPUs (Intel Xeon).", "r²SCAN+rVV10 single point (10 atoms, 162 k-points): 53 s on 4 vCPUs (Intel Xeon).", "Together these used 6.1 vCPU-minutes."]}}